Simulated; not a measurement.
{"formula": "Tl3LaBr6", "space_group": "P2_1/c", "property": "Bader charges", "method": {"name": "r²SCAN+rVV10, with Bader's analysis of the density", "program": "our DFT code", "known_error": "In our tests on over 100 crystals, our DFT code's and VASP's mean charges of an element differed by 0.01 e in the median, and by about 0.3 e at most, in perchlorates, where our DFT code's match a calculation with all the electrons."}, "notes": ["A Bader charge is not an oxidation state: in a salt it's usually smaller, and in an alloy it also counts how the atoms share the space.", "Our own script averages the atoms' charges, and gives any maximum of the density on a bond between two like atoms of a non-metal or metalloid to those atoms.", "The values leave out spin–orbit coupling.", "The remaining notes are on the crystal's structure and ground state.", "Without spin–orbit coupling, the gap in r²SCAN+rVV10 of a halide of Tl or Pb is typically about 10% too narrow.", "With spin–orbit coupling a gap in r²SCAN+rVV10 is usually too narrow, so it needn't be nearer the real one than the gap without."], "structure": {"cell": {"a": 7.567, "b": 8.669, "c": 12.759, "beta": 120.53}, "sites": [["Tl", "2a", 0, 0, 0], ["Tl", "4e", 0.1932, 0.1002, 0.7399], ["La", "2d", 0.5, 0, 0.5], ["Br", "4e", 0.1218, 0.1623, 0.4463], ["Br", "4e", 0.2734, 0.7078, 0.4202], ["Br", "4e", 0.4217, 0.0667, 0.2546]], "relaxed_in": "r²SCAN+rVV10", "starting_structure": "a calculated one from the Alexandria database"}, "values": {"mean_charges_e": {"Tl": 0.7, "La": 2.0, "Br": -0.68}, "mean_basin_volumes_Å3": {"Tl": 32.3, "La": 21.6, "Br": 40.1}}, "ground_state": {"method": "r²SCAN+rVV10", "program": "our DFT code", "energy_above_hull_meV_per_atom": 60, "magnetic_order": "none"}, "run_times": {"this_property": ["Our DFT code, r²SCAN+rVV10 single point with Bader charges (20 atoms, 60 k-points): 21 s on 16 vCPUs (Intel Xeon)."]}}